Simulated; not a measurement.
{"formula": "SrYCuTe3", "space_group": "P2_1/m", "property": "refractive index and optical absorption", "method": {"name": "r²SCAN+rVV10 by independent particles, moved to HSE06's gap, without excitons, local fields, phonons or spin–orbit coupling", "program": "dft", "known_error": "In our tests on 54 crystals with direct gaps over 1.2 eV, it missed the refractive index measured below the gap by 3% on average, while Abbe numbers were about a quarter too high, and absorption near the edge was often only half the measured."}, "notes": ["If p, d or f levels of Te form a band edge, spin–orbit coupling mixes them, which can brighten a weak or forbidden transition, though not one that parity forbids, and can shrink the spread between polarisations.", "The onsets share the error of HSE06's gap. In our tests on 80 compounds of Cu or Ag, HSE06 missed the measured gap by 0.35 eV on average, and was usually too narrow.", "The remaining notes are on the crystal's structure and ground state.", "r²SCAN+rVV10 puts Cu's and Ag's filled d levels too high, so such a compound's gap is typically 0.6 to 1.1 eV too narrow, and can close."], "caution": "Some of these results are doubtful; see the notes after them.", "structure": {"cell": {"a": 9.071, "b": 4.318, "c": 9.628, "beta": 103.74}, "sites": [["Sr", "2e", 0.1855, 0.25, 0.2452], ["Y", "2e", 0.674, 0.25, 0.1634], ["Cu", "2e", 0.0746, 0.25, 0.577], ["Te", "2e", 0.0977, 0.25, 0.8628], ["Te", "2e", 0.5643, 0.25, 0.8312], ["Te", "2e", 0.7755, 0.25, 0.484]], "relaxed_in": "r²SCAN+rVV10", "starting_structure": "a calculated one from the Alexandria database"}, "values": {"refractive_index_at_long_wavelengths": 2.77, "electronic_permittivity": 7.65, "refractive_index_at_589_nm": 3.16, "refractive_index_at_589_nm_by_polarisation": {"at 34° from c": 3.02, "along b": 3.2, "at 48° from a": 3.25}, "birefringence_at_long_wavelengths": 0.104, "birefringence_at_589_nm": 0.227, "abbe_number": null, "onset_of_direct_absorption_at_1_per_μm_eV": 1.98, "onset_above_band_gap_eV": 0.95, "onset_of_direct_absorption_at_10_per_μm_eV": 2.75, "direct_absorption_at_589_nm_per_μm": 1.3, "efficiency_of_an_ideal_solar_cell_0.5_μm_thick_by_direct_absorption_percent": 13.4}, "ground_state": {"method": "r²SCAN+rVV10", "program": "dft", "energy_above_hull_meV_per_atom": 15, "magnetic_order": "none"}, "notes_on_the_results": {"notes": ["Every transition is moved up by 0.47 eV, which makes the least direct gap 1.03 eV, as in HSE06. That is also its band gap.", "The transition across r²SCAN+rVV10's least direct gap, at Γ, is forbidden or nearly so: its Kane energy 2|p|²/m is under 0.01 eV. The first transition at that point whose mean Kane energy is 1 eV or more lies 1.46 eV higher.", "Direct absorption that is under 1 per μm, but can still matter in a thick piece, begins at the least direct gap of 1.03 eV.", "Some polarisation reaches 1 per μm at 1.73 eV, and at 2.15 eV all of them do, a spread of 0.42 eV. The first polarisation lies nearly perpendicular to the ab plane and the last along b, 90° apart.", "Up to 8 eV, the mean ε₂, smoothed by 0.1 eV, has peaks of 9.2 at 2.9 eV and 9.2 at 5.0 eV.", "Light of 589 nm lies above the direct gap, so the index there is the real part of a complex one, which we haven't tested and which can change fast with the wavelength. The mean index rises by 0.4620 from 656 to 486 nm, for an Abbe number of 4.7, which doesn't count, since the crystal absorbs at or near those wavelengths.", "Sunlight (AM1.5G) offers 46.4 mA/cm² above the band gap of 1.03 eV, of which a film 500 nm thick on a mirror, with no reflection at its front, absorbs 20.1. With only the radiative loss of a perfect absorber with that gap, a film's efficiency would be 13.4%.", "Spin–orbit coupling, which is left out, narrows the least direct gap by 0.14 eV, and may move the onsets by as much.", "The remaining notes are on the crystal's structure and ground state.", "The crystal lies 15 meV per atom above another structure of this formula, one from our own calculations in space group Cmcm."]}, "run_times": {"this_property": ["HSE06 single point with band energies (12 atoms, 48 k-points, bands at 3 k-points): 34 s on 16 vCPUs (AMD EPYC).", "HSE06 single point (12 atoms, 48 k-points): 23 s on 16 vCPUs (AMD EPYC).", "r²SCAN+rVV10 single point with independent-particle optics (12 atoms, 80 k-points, 173 bands, k·p interpolation between the k-points): 3.7 min on 4 vCPUs (Intel Xeon).", "r²SCAN+rVV10 single point with independent-particle optics (12 atoms, 80 k-points, 1 k-point for the optics, 40 empty bands): 76 s on 4 vCPUs (Intel Xeon).", "Together these used 35 vCPU-minutes."]}}